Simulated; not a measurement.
{"material": "amorphous Zr₄₄Hf₃₇Ta₁₉ oxide", "family": "amorphous high-κ oxides", "design": {"base": "Zr", "second": "Ta", "second_percent": 19, "third": "Hf", "third_percent": 37, "fourth": null, "fourth_percent": 0, "nitrogen": 0}, "nominal_atomic_percent": {"Hf": 11.95, "O": 67.69, "Ta": 6.14, "Zr": 14.22}, "method": "The learned potential PET-MAD-S 1.6 cooled 6 melts of about 100 atoms (starting temperature 4000 to 4500 K) at 89 to 290 K/ps, with its pressure corrected to DFT's, to 45% of their starting temperature, and then to 300 K in a few ps. r²SCAN+rVV10 then relaxed each glass's atoms and volume at 0 K. Springs kept the hot anions from pairing. So fast a quench leaves more disorder than a real glass has, and the composition may really crystallise or unmix. VASP then calculated the cells in r²SCAN+rVV10 at one k-point, without spin. A cell counts as relaxed if no force is over 0.15 eV/Å. A learned potential proposes how the ions follow a strain or a field, and directions in which it slides are pinned. That can leave one cell's modulus a fifth too high. The moduli are Voigt's averages, an upper bound. Neighbours are counted within 1.32 times the cation's usual distance to its three nearest anions, and their means are over the cations. The mean bond length averages each kind of bond's median. The formation energy is from the elements' crystals and molecules, whose runs had their own cutoff and k-meshes, with no correction. The electrons' responses are plain r²SCAN's. The spectrum is of independent electrons on a finer mesh, with the empty bands raised by HSE06's shift. Tauc's line is fitted where α is 30,000 to 200,000 per cm, and no gap is given where it ends well below the cells' lowest transitions. The index is at 633 nm, from ε∞ in a finite field, with that spectrum's dispersion.", "check_against_measurements": {"summary": "Against measurements on dense films and bulk glasses of oxides and oxynitrides, this method's mean error, and its root-mean-square error in a change, were: density 1% low and 5% (45 cases); Young's modulus 18% low and 21% (29 cases); index 1% high and 3% (34 cases); dielectric constant κ 3% low and 37% (76 cases); Tauc gap 13% low and 23% (31 cases, and 1 with no value). Over amorphous materials of all sorts, they were 1% high and 2% for 50 bond lengths, and 1% high and 13% for 53 coordination numbers. No formation energy or thermal conductivity was compared.", "properties": {"density": {"bar": "met", "least_change_taken_as_resolved": "12%"}, "Young's modulus": {"bar": "missed, with an error in a change of 21% (23% among films), against a bar of 11% and 64% for predicting no change", "least_change_taken_as_resolved": "26%"}, "refractive index": {"bar": "missed, with an error in a change of 4.1% among films, against a bar of 3.5% and 19% for predicting no change", "least_change_taken_as_resolved": "7%"}, "dielectric constant κ": {"bar": "missed, with an error in a change of 37% (45% among films), against a bar of 15% and 90% for predicting no change", "least_change_taken_as_resolved": "57%"}, "Tauc gap": {"bar": "missed, with an error in a change of 23%, against a bar of 9% and 39% for predicting no change", "least_change_taken_as_resolved": "26%"}, "mean bond length": {"bar": "missed, with an error in a change of 2.7% among films, against a bar of 2% and 22% for predicting no change", "least_change_taken_as_resolved": "4%"}, "mean coordination number": {"bar": "missed, with an error in a change of 13% (15% among films), against a bar of 10% and 69% for predicting no change", "least_change_taken_as_resolved": "17%"}}}, "known_limit": "In the comparison with measurements, five of nine films with much La or Zr had a calculated κ of 1.6 to 1.8 times the measured one, though two of LaLuO₃ had a third too little. So a rise in κ that comes from adding either may not be real.", "density_g_per_cm3": {"mean": 7.57, "standard_error": 0.088, "cells": 6}, "youngs_modulus_gpa": {"mean": 134.246, "standard_error": 4.385, "cells": 6}, "refractive_index": {"mean": 2.172, "standard_error": 0.015, "cells": 4}, "static_dielectric_constant": {"mean": 23.043, "standard_error": 1.206, "cells": 4}, "tauc_gap_ev": {"mean": 4.976, "standard_error": 0.039, "cells": 4}, "mean_coordination": {"mean": 6.435, "standard_error": 0.055, "cells": 6}, "mean_bond_length_angstrom": {"mean": 2.101, "standard_error": 0.003, "cells": 6}, "formation_energy_ev_per_atom": {"mean": -3.557, "standard_error": 0.003, "cells": 6}, "reuss_lower_bound_on_youngs_modulus_gpa": 113.906, "neighbours": {"Hf": {"O": {"number": 6.444, "median_distance_angstrom": 2.103}}, "O": {"Hf": {"number": 1.149, "median_distance_angstrom": 2.103}, "Ta": {"number": 0.53, "median_distance_angstrom": 1.987}, "Zr": {"number": 1.396, "median_distance_angstrom": 2.144}}, "Ta": {"O": {"number": 5.944, "median_distance_angstrom": 1.987}}, "Zr": {"O": {"number": 6.635, "median_distance_angstrom": 2.144}}}, "spectrum": {"note": "Near and below the gap it includes the defect states that so fast a quench leaves.", "photon_energy_ev": [4.0, 4.5, 5.0, 5.5, 6.0, 6.5, 7.0, 7.5, 8.0], "epsilon_2": [0.0, 0.0, 0.061, 0.537, 1.872, 3.402, 4.591, 5.431, 5.72]}, "notes_on_the_results": {"remarks": ["1 of the 6 melts showed Bragg peaks at first, and ended amorphous only when cooled again, faster.", "HSE06's highest filled and lowest empty levels at Γ, which may be a defect's, lie 4.87, 4.91, 4.66, 4.97 eV apart in the cells. It puts the six levels on each side of the gap 1.10 eV further apart, on average, than r²SCAN does.", "Tauc's line is fitted to the cells' mean r²SCAN spectrum of independent electrons, raised by that much, where α is 30,000 to 200,000 cm⁻¹. α first reaches 10,000 cm⁻¹ at 5.10 eV and 100,000 cm⁻¹ at 5.70 eV.", "The cells' own indices are 2.189, 2.143, 2.207, 2.149, and those cells' mean density is 7.657 g/cm³."]}, "run_times": ["melt and quench on the learned potential PET-MAD-S 1.6 (with VASP's single points, to correct its pressure), 6 runs (99 to 102 atoms): 3,062 to 4,533 s each on 4 vCPUs (Intel Xeon).", "r²SCAN+rVV10 relaxation in VASP, 6 runs (99 to 102 atoms): 318 to 616 s each on 16 vCPUs (AMD EPYC, Intel Xeon).", "r²SCAN response to a field in VASP, 4 runs (99 atoms): 962 to 2,833 s each on 16 vCPUs (AMD EPYC, Intel Xeon).", "r²SCAN+rVV10 force constants in VASP, 4 runs (99 atoms): 455 to 946 s each on 16 vCPUs (AMD EPYC, Intel Xeon).", "r²SCAN+rVV10 elastic constants in VASP, 6 runs (99 to 102 atoms): 996 to 1,662 s each on 16 vCPUs (AMD EPYC, Intel Xeon).", "HSE06 levels in VASP, 4 runs (99 atoms): 162 to 428 s each on 16 vCPUs (AMD EPYC, Intel Xeon).", "r²SCAN optical spectrum in VASP, 4 runs (99 atoms): 475 to 1,246 s each on 16 vCPUs (AMD EPYC, Intel Xeon)."]}